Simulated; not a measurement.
{"formula": "Tl2B2Se7", "space_group": "C2/c", "property": "orbital make-up of the electronic states", "method": {"name": "r²SCAN+rVV10, with Löwdin's projections of the states", "program": "our DFT code", "known_error": "In our tests on 61 crystals, our DFT code and VASP agreed within 0.05 eV on a centre and 1 point on a share nine times in ten, but another choice of orbitals often changes a share by 10 to 60% of itself, and typically moves a centre by 0.1 eV, or by 0.3 for an early metal's d and 0.7 for a metal's p."}, "notes": ["Our DFT code projects the states on free atoms' orbitals, made orthogonal by Löwdin's method, and our own script averages over energy, so counts and shares are approximate.", "A shell's centre is the mean energy of the middle 80% of its filled states, over all its element's atoms, and its marks are the means around their 10% and 90% points. Its count includes its share of the bonds, so a formally empty shell has one too.", "Energies are from the valence-band top, and states are counted down to −17 eV. A shell may have gaps between its marks, so its centre is a mean and needn't be a level. Weight in a distant band can pull a mark far out, and the centre too.", "The shares of the highest filled and the lowest empty state are means over any states that are degenerate with them. Those within 0.3 eV can differ, since a flatter band nearby can outweigh that state.", "The rest of the states lies in shells that aren't named, such as most elements' outer s, or in no orbital, as between the atoms.", "These states are calculated without spin–orbit coupling, which would split Se 4p and Tl 6p.", "The remaining notes are on the crystal's structure and ground state.", "The gap in r²SCAN+rVV10 is typically 20 to 30% too narrow, by our tests."], "values": {"filled_shells": {"Tl 6s": {"electrons_per_atom": 1.9, "centre_eV": -4.61, "lower_mark_eV": -6.1, "upper_mark_eV": -1.3}, "Tl 6p": {"electrons_per_atom": 0.9, "centre_eV": null, "lower_mark_eV": null, "upper_mark_eV": -0.9}, "B 2p": {"electrons_per_atom": 2.4, "centre_eV": null, "lower_mark_eV": null, "upper_mark_eV": -2.2}, "Se 4p": {"electrons_per_atom": 4.1, "centre_eV": -3.14, "lower_mark_eV": -6.9, "upper_mark_eV": -0.8}}, "shares_within_0.3_eV_of_the_valence_band_top_percent": {"Se 4p": 83, "Tl 6s": 10, "Tl 6p": 3, "B 2p": 2, "the rest": 2}, "shares_within_0.3_eV_of_the_conduction_band_bottom_percent": {"Se 4p": 65, "Tl 6p": 15, "B 2p": 4, "Tl 6s": 1, "the rest": 15}, "shares_of_the_highest_filled_state_percent": {"Se 4p": 86, "Tl 6s": 9, "Tl 6p": 2, "B 2p": 2, "the rest": 1}, "shares_of_the_lowest_empty_state_percent": {"Se 4p": 67, "Tl 6p": 16, "B 2p": 2, "the rest": 16}}, "structure": {"cell": {"a": 15.244, "b": 7.081, "c": 11.913, "beta": 119.24}, "sites": [["Tl", "8f", 0.1064, 0.2257, 0.0276], ["B", "8f", 0.1163, 0.2778, 0.3497], ["Se", "4e", 0, 0.4657, 0.25], ["Se", "8f", 0.0839, 0.0143, 0.2685], ["Se", "8f", 0.1283, 0.301, 0.5275], ["Se", "8f", 0.2316, 0.3891, 0.3301]], "relaxed_in": "r²SCAN+rVV10", "starting_structure": "a measured one from the Crystallography Open Database"}, "ground_state": {"method": "r²SCAN+rVV10", "program": "our DFT code", "energy_above_hull_meV_per_atom": 0, "magnetic_order": "none"}, "notes_on_the_results": {"notes": ["Part of Tl 6p lies far down, among the s bands, which pull its lower mark down to −14.2 eV, and can pull its centre too, which comes out at −4.07 eV, so neither is given as a value.", "Part of B 2p lies far down, among the s bands, which pull its lower mark down to −14.0 eV, and can pull its centre too, which comes out at −6.24 eV, so neither is given as a value."]}, "run_times": {"this_property": ["Our DFT code, r²SCAN+rVV10 single point with density of states (22 atoms, 5×5×5 k-mesh, 10×10×10 k-mesh for the density of states): 3.2 min on 16 vCPUs (AMD EPYC)."]}}